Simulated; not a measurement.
{"formula": "Ti2Pt2GaBi", "space_group": "I-42d", "property": "spin–orbit splittings at the band edges", "method": {"name": "r²SCAN with spin–orbit coupling", "program": "dft", "known_error": "In our tests on 11 semiconductors with no atom heavier than tellurium, r²SCAN's split-off energies were typically 5% under the measured ones (in Carrier and Wei, arXiv:cond-mat/0403409), while its gaps are usually too narrow, and its spin splittings have had only one test against measurement (Sakano et al., arXiv:1205.3005)."}, "notes": ["The bands, and so the gap, were made self-consistent with spin–orbit coupling, with no atom moved.", "The remaining notes are on the crystal's structure and ground state.", "In an intermetallic compound, boride, carbide or silicide of a transition metal, the gap in r²SCAN can be too wide as well as too narrow.", "With spin–orbit coupling a gap in r²SCAN is usually too narrow, so it needn't be nearer the real one than the gap without."], "structure": {"cell": {"a": 6.167, "c": 12.265}, "sites": [["Ti", "8c", 0, 0, 0.2428], ["Pt", "8d", 0.2298, 0.25, 0.125], ["Ga", "4a", 0, 0, 0], ["Bi", "4b", 0, 0, 0.5]], "relaxed_in": "r²SCAN", "starting_structure": "a calculated one from the Open Quantum Materials Database"}, "values": {"r²SCAN_gap_without_the_coupling_eV": 0.9, "r²SCAN_gap_with_the_coupling_eV": 0.8, "valence_top_at": "Γ", "conduction_bottom_at": "Γ", "valence_spin_splitting_meV": 0, "valence_spin_splitting_coefficient_α_eV_Å": "under 0.05", "conduction_spin_splitting_meV": 0, "conduction_spin_splitting_coefficient_α_eV_Å": "under 0.05"}, "ground_state": {"method": "r²SCAN", "program": "dft", "energy_above_hull_meV_per_atom": 0, "magnetic_order": "none"}, "notes_on_the_results": {"notes": ["Without the coupling, the valence edge at Γ has three levels within 3.2 meV. With it, the second pair of levels there lies 7.8 meV lower than the first, and the third 395 meV lower. The closest fit to one threefold level has a split-off energy of 391 meV. That doesn't count as a value, since without the coupling another level lies 651 meV lower, and the coupling here may be strong enough to mingle the two.", "Without the coupling, the conduction edge isn't a threefold level that lies clear of the other bands, so it gets no split-off energy.", "Spins at the valence edge: the band's two branches lie within 1 meV of each other. Near Γ they have no splitting that is linear in k, or one with a coefficient under 0.05 eV Å.", "Spins at the conduction edge: the band's two branches lie within 1 meV of each other. Near Γ they have no splitting that is linear in k, or one with a coefficient under 0.05 eV Å. The fit gives about 0.045, which is too small to be resolved here."]}, "run_times": {"this_property": ["r²SCAN+SOC single point with band energies (12 atoms, 75 k-points, with a search for the band edges over many further k-points): 44 s on 16 vCPUs (AMD EPYC)."]}}